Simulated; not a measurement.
{"formula": "K3CeY2S6", "space_group": "C2/m", "property": "Bader charges", "method": {"name": "r²SCAN+rVV10, with Bader's analysis of the density", "program": "our DFT code", "known_error": "In our tests on over 100 crystals, our DFT code's and VASP's mean charges of an element differed by 0.01 e in the median, and by about 0.3 e at most, in perchlorates, where our DFT code's match a calculation with all the electrons."}, "notes": ["A Bader charge is not an oxidation state: in a salt it's usually smaller, and in an alloy it also counts how the atoms share the space.", "Our own script averages the atoms' charges, and gives any maximum of the density on a bond between two like atoms of a non-metal or metalloid to those atoms.", "The remaining notes are on the crystal's structure and ground state.", "r²SCAN leaves the 4f electron of trivalent Ce at the Fermi level, which can make an insulator a metal. A partly filled 4f shell has several states in r²SCAN, and a calculation can end in one that is up to 0.1 eV per atom above the lowest.", "Beside the open 4f shell of trivalent Ce, Eu or Yb, the gap in r²SCAN+rVV10 usually opens at the 4f levels, and was 4 to 8 times too narrow in our tests on five oxides.", "r²SCAN+rVV10 can choose the wrong magnetic order, or give one to a crystal that really has none."], "caution": "The crystal's structure or ground state is in some doubt; see the notes after the results.", "values": {"mean_charges_e": {"K": 0.8, "Ce": 1.88, "Y": 2.04, "S": -1.39}, "mean_basin_volumes_Å3": {"K": 20.8, "Ce": 20.3, "Y": 14.7, "S": 33.9}}, "structure": {"cell": {"a": 7.086, "b": 12.272, "c": 7.638, "beta": 108.04}, "sites": [["K", "2a", 0, 0, 0], ["K", "4g", 0, 0.3351, 0], ["Ce", "2d", 0, 0.5, 0.5], ["Y", "4h", 0, 0.1669, 0.5], ["S", "4i", 0.2258, 0, 0.706], ["S", "8j", 0.2403, 0.3286, 0.7064]], "relaxed_in": "r²SCAN+rVV10", "starting_structure": "a calculated one from the Alexandria database"}, "ground_state": {"method": "r²SCAN+rVV10", "program": "our DFT code", "energy_above_hull_meV_per_atom": 4, "magnetic_order": "ferromagnetic", "kind_of_order_is_decided_in_this_method": false}, "notes_on_the_results": {"notes": ["The remaining notes are on the crystal's structure and ground state.", "The magnetic order is undecided, since the lowest states are too close to rank with confidence. The spins lie 7.1 Å or more apart and hardly couple, so they would be paramagnetic at all but the lowest temperatures."]}, "run_times": {"this_property": ["Our DFT code, r²SCAN+rVV10 single point with Bader charges (12 atoms, 162 k-points, spin-polarised): 30 s on 16 vCPUs (Intel Xeon)."]}}